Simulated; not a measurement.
{"formula": "Cu9O2(SeO3)4Cl6", "space_group": "C2/m", "property": "effective masses", "method": {"name": "r²SCAN without spin–orbit coupling or phonons, as the bare bands' conductivity masses, averaged over each edge's carriers at 300 K", "program": "The DFT code and BoltzTraP2 26.3.1", "known_error": "We have no test on magnets or on bands as narrow as its holes', whose masses depend strongly on the functional, and whose real carriers often hop as small polarons."}, "notes": ["A carrier's mass is the harmonic mean over directions.", "The distance to the next band is the least at one k-point, among the states within 0.1 eV of the edge.", "The moments are held in their order, which a real crystal may have lost at 300 K. Another order, even of nearly the same energy, can halve or double a heavy mass.", "Values are capped at 50 mₑ. A heavier mass is only rough, and the interpolation's noise can make it far too light.", "The remaining notes are on the crystal's structure and ground state.", "r²SCAN binds monovalent Cu in oxides too weakly against divalent Cu and the metal, by about 0.1 eV for each Cu atom in our test against measurement. So it makes Cu₂O unstable against CuO and Cu, though the real one is stable. r²SCAN binds monovalent Cu in halides too weakly against divalent Cu and the metal, by 0.3 to 0.5 eV for each Cu atom in our tests against measurement. So it makes the real CuCl, CuBr and CuI unstable, and halides with less Cu too stable.", "r²SCAN can choose the wrong magnetic order, or give one to a crystal that really has none."], "caution": "Some of these results are doubtful; see the notes after them.", "values": {"electron_mass_mₑ": 2.3, "electron_masses_by_direction_mₑ": {"along b": 0.81, "at 5° from the normal to the ab plane": 24, "at 5° from a": "over 50"}, "electron_density_of_states_mass_mₑ": 3.0, "effective_density_of_conduction_states_at_300_K_per_cm3": 1.3e+20, "distance_to_the_next_conduction_band_of_its_spin_eV": 0.17, "hole_mass_mₑ": 3.8, "hole_masses_by_direction_mₑ": {"along b": 1.5, "along a": 12, "normal to the ab plane": 41}, "hole_density_of_states_mass_mₑ": 6.5, "effective_density_of_valence_states_at_300_K_per_cm3": 4.2e+20, "distance_to_the_next_valence_band_of_its_spin_eV": 0.01}, "structure": {"cell": {"a": 14.98, "b": 6.274, "c": 12.975, "beta": 119.9}, "sites": [["Cu", "2a", 0, 0, 0], ["Cu", "4f", 0.25, 0.25, 0.5], ["Cu", "4i", 0.1169, 0, 0.288], ["Cu", "4i", 0.2143, 0, 0.7639], ["Cu", "4i", 0.3802, 0, 0.4069], ["Se", "4i", 0.2485, 0, 0.1389], ["Se", "4i", 0.4619, 0, 0.7003], ["Cl", "4i", 0.0524, 0, 0.8578], ["Cl", "4i", 0.1316, 0, 0.563], ["Cl", "4i", 0.3481, 0, 0.9473], ["O", "4i", 0.1326, 0, 0.1356], ["O", "4i", 0.2595, 0, 0.4208], ["O", "4i", 0.4837, 0, 0.5825], ["O", "8j", 0.1254, 0.2975, 0.3407], ["O", "8j", 0.187, 0.3064, 0.7554]], "relaxed_in": "r²SCAN", "starting_structure": "a measured one from the Crystallography Open Database"}, "ground_state": {"method": "r²SCAN", "program": "dft", "energy_above_hull_meV_per_atom": 4, "magnetic_order": "antiferromagnetic"}, "notes_on_the_results": {"notes": ["Electrons: 0.81 mₑ along b, 23.5 at 5° from the normal to the ab plane and 120 at 5° from a, with a harmonic mean of 2.34. Their density-of-states mass, with all bands and valleys, is 3.05 mₑ. At the edge's own wavevector, the next band of its spin lies 0.23 eV higher. Among the states within 0.1 eV of the edge, that vertical distance falls to about 0.17 eV.", "The gap of these bands, 0.58 eV, is well under HSE06's, 2.76, but HSE06 can overstate the gaps of such compounds, so either may be the nearer.", "The magnetic cell is twice as large as the crystal's primitive cell. That folds the bands, so the next band can be the same one, brought from another wavevector.", "The remaining notes are on the crystal's structure and ground state.", "Without a U, the gap in r²SCAN of a compound with moments on an open d shell can be several times too narrow."]}, "run_times": {"this_property": ["r²SCAN single point with band energies, 12 runs (66 atoms, 48 k-points, spin-polarised): from 60 s (bands at 1 k-point) to 5.3 min (bands at 108 k-points) on 16 vCPUs (AMD EPYC), summing to 49 min.", "BoltzTraP2, band interpolation and Boltzmann transport (66 atoms, 30 bands, 391 irreducible k-points): 5 s on 4 vCPUs (AMD EPYC).", "Together these used 13 vCPU-hours."]}}